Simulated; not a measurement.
{"material": "amorphous SiO₂/largely crystalline HfO₂ with an oxide layer of 50% Dy and 50% Ge", "family": "dipole layers between amorphous silica and largely crystalline hafnia", "design": {"dopant": "Ge", "codopant": "Dy", "share": 50}, "added_cations_1e14_per_cm2": {"Dy": 3.63, "Ge": 3.63}, "method": "Learned potentials made this structure. NEP89 quenched the two films, and PET-MAD relaxed them, and then, with every mass set to 25 u, melted the middle of the stack at 5000 K, held it at 3200 K for 4.5 ps, cooled it to 1400 K in 9 ps and then to 100 K, and relaxed it. r²SCAN in our DFT code at 500 eV (PAW, Γ point, dipole correction) then relaxed it for up to 12 steps, towards 0.12 eV/Å. Atoms tagged 0 stayed where the potentials put them, and those tagged 2 moved as one body. The undoped stacks' and crystalline oxides' values were calculated beforehand in our DFT code, with the same PAW files. A threshold shift is the vacuum step of a blank, which is the same stack with a layer of HfO₂, less this stack's. The learned potential is poor for open 4f shells, so it melted Y in place of Dy, and only the DFT relaxation tells the two apart. There Dy is trivalent, with its 4f electrons held in the core, so their levels are left out of the gap.", "check_against_measurements": "This method missed its check: for six elements, differences between mean shifts were 0.32 V off, where 0.25 was allowed and predicting no change gives 0.44. That supports a large change's direction, and not its size. The other quantities are unchecked. Measured with Dy alone, in other stacks: about −0.25 V from a 1 nm cap, of which an unknown share reached the interface (Van Elshocht et al., Journal of Vacuum Science and Technology B 27, 209, 2009). No measured shift was compared for Ge.", "limits": "There is no silicon channel, gate metal or fixed charge, and the layer was put at the interface by hand. The potentials have no explicit long-range electrostatics. PET-MAD's energies favour large dipoles more than r²SCAN's do, so it probably exaggerates differences between layers. The slab's free faces can set its gap. The melt's height is fixed by an assumed volume for each oxide, which the added thickness mostly repeats.", "note": "This is one small glass. Its step scatters from glass to glass by 0.6 to 1.2 V, depending on the layer, so only the mean of many is a prediction. A state's shares are as our DFT code divides it among the atoms, and another division would give other shares.", "caution": "Some of these results are doubtful; see the notes after them.", "zero_of_the_shifts": "The blank only adds HfO₂ to HfO₂, which should shift nothing, yet its vacuum step lies 0.26 ± 0.05 V from that of the stack with no layer, for an unknown cause. So the zero of these shifts is unsure by about that much, and those from the blank were mostly more negative than the measured ones. This layer's mean shift is negative from the blank and positive from the stack with no layer, so the calculation doesn't show which way it moves a threshold.", "threshold_shift_of_all_cells_V": {"mean": -0.188, "standard_error": 0.068, "cells": 127, "mean_from_the_stack_with_no_layer": 0.074}, "left_out_of_the_mean_because": "the gap was under 0.2 eV", "r2SCAN": {"vacuum_step_hafnia_less_silica_eV": -1.282, "slab_gap_eV": 0.039, "highest_filled_state_shares": {"Si": 0.0, "O": 0.96, "Hf": 0.04, "Ge": 0.0, "Dy": 0.0}, "lowest_empty_state_shares": {"Si": 0.0, "O": 0.87, "Hf": 0.03, "Ge": 0.09, "Dy": 0.0}, "threshold_shift_V": 0.034, "largest_force_left_eV_per_angstrom": 0.09, "dopants": {"Dy": {"effective_coordination_number": 5.14, "oxygen_bond_angstrom": 2.249, "share_of_its_oxygens_on_Si": 0.63, "share_of_its_oxygens_on_Hf": 0.32}, "Ge": {"effective_coordination_number": 3.78, "oxygen_bond_angstrom": 1.811, "share_of_its_oxygens_on_Si": 0.27, "share_of_its_oxygens_on_Hf": 0.67}}, "Si_O_Si_bridges": 41, "oxygens_on_one_Si": 14, "O_O_bonds": 0}, "structure_from_the_learned_potentials": {"cell_angstrom": [10.5, 10.5, 29.0], "elements": "Si O O O O O O Si O Si O O Si O Si Si O O O O O O O Si O Si Si Si O Si O O Si O Si O O O Si Si O O O O O O Si Si O O O O O O Si Si O O O O O Si Si O O O O Si O Si O Si Hf O O Hf O O Hf Hf Hf O O Hf O O Hf O O O O O O Hf Hf O O Hf O O O O O O O O Hf O O Hf O O Hf Hf O O Hf O O O O O O Hf O Hf O O O Hf O O O Hf Hf Hf Hf O O O O O Hf Hf O Ge O O Dy O O Dy O O O O O O Dy O Dy O Ge O Ge Ge", "tags": "1110101010101110100110010101011000111110100101100001110011010011010000012111122211122211212122121112111211122212212212112221211112122121212122221111111111111111111111", "positions_angstrom": [[6.901, 6.523, 11.504], [2.119, 9.818, 11.508], [7.064, 3.93, 20.02], [4.388, 4.452, 6.134], [2.685, 0.197, 13.914], [7.135, 4.186, 6.067], [7.149, 7.574, 17.634], [8.097, 5.47, 6.443], [5.352, 3.228, 11.373], [2.338, 1.19, 5.879], [6.01, 1.225, 9.876], [5.652, 2.505, 7.512], [5.48, 8.211, 9.624], [7.528, 5.3, 10.622], [3.386, 9.273, 14.34], [0.326, 8.301, 8.504], [8.044, 7.671, 11.631], [5.387, 7.601, 8.112], [7.51, 8.94, 7.046], [5.607, 6.999, 10.702], [5.699, 5.055, 15.229], [2.685, 3.723, 7.847], [7.8, 0.941, 7.636], [0.66, 2.608, 11.136], [9.202, 10.196, 5.49], [4.739, 1.932, 10.668], [0.176, 9.542, 5.822], [4.021, 5.15, 15.553], [9.549, 5.746, 5.742], [2.702, 0.569, 12.337], [6.898, 9.054, 9.818], [5.148, 8.707, 5.85], [6.307, 1.23, 8.284], [0.181, 9.492, 7.436], [2.629, 8.546, 10.644], [3.225, 4.971, 14.209], [9.454, 8.227, 9.39], [2.479, 7.179, 11.449], [7.448, 4.611, 9.087], [5.132, 10.328, 6.107], [10.283, 4.267, 15.937], [1.743, 5.409, 5.907], [5.978, 4.854, 8.348], [0.738, 4.142, 11.494], [0.517, 6.892, 7.714], [3.525, 2.051, 9.586], [6.657, 6.272, 14.594], [0.481, 6.482, 6.14], [0.49, 7.967, 5.354], [2.345, 2.781, 5.421], [3.814, 0.568, 5.561], [4.098, 8.923, 10.015], [1.627, 8.538, 9.37], [9.66, 1.993, 11.561], [2.765, 4.144, 6.276], [6.256, 7.944, 6.782], [7.797, 3.132, 9.519], [7.522, 0.984, 12.72], [8.501, 5.274, 8.018], [4.212, 0.943, 11.858], [6.557, 0.323, 5.444], [7.849, 10.387, 6.375], [9.07, 0.662, 12.358], [9.103, 9.975, 11.255], [1.267, 0.123, 5.249], [0.957, 2.368, 9.549], [5.297, 0.058, 7.732], [2.272, 2.344, 8.592], [1.971, 1.234, 7.462], [5.749, 4.013, 6.958], [7.004, 6.656, 6.163], [8.383, 8.774, 10.461], [9.872, 2.207, 23.316], [4.288, 3.184, 19.304], [3.762, 4.094, 16.753], [0.616, 5.794, 19.567], [0.569, 8.527, 18.111], [3.474, 3.955, 23.742], [2.032, 7.454, 22.22], [4.623, 5.704, 23.308], [1.773, 7.597, 16.811], [7.393, 7.345, 20.17], [5.96, 9.86, 17.526], [9.871, 5.706, 23.324], [5.872, 5.705, 21.723], [5.914, 0.454, 23.69], [3.641, 4.952, 18.553], [2.107, 4.316, 19.913], [8.723, 7.457, 23.751], [0.975, 2.003, 17.976], [8.726, 0.463, 23.75], [1.715, 0.209, 19.788], [8.724, 3.954, 23.746], [4.621, 9.201, 23.314], [9.123, 8.144, 17.232], [0.622, 9.199, 21.739], [4.423, 9.554, 15.617], [10.434, 0.211, 18.541], [8.752, 1.956, 15.9], [0.666, 3.957, 23.688], [5.418, 5.83, 18.381], [5.778, 1.209, 15.166], [9.049, 1.587, 18.638], [3.15, 9.203, 21.926], [9.954, 4.261, 19.274], [3.463, 1.168, 17.154], [3.244, 9.127, 19.63], [8.402, 2.207, 21.926], [0.666, 0.456, 23.689], [7.288, 7.456, 22.217], [7.866, 4.247, 17.404], [3.474, 7.454, 23.741], [9.873, 9.205, 23.326], [7.439, 5.66, 18.86], [8.401, 9.208, 21.939], [3.146, 5.704, 21.925], [6.09, 2.209, 19.593], [0.629, 2.205, 21.733], [4.992, 8.256, 19.248], [8.729, 9.472, 18.687], [0.62, 5.709, 21.737], [3.153, 2.203, 21.932], [5.915, 3.961, 23.689], [9.732, 3.177, 17.653], [3.475, 0.452, 23.745], [6.833, 9.13, 19.431], [10.331, 10.25, 16.55], [4.23, 0.519, 19.69], [10.467, 7.476, 15.791], [7.289, 0.457, 22.222], [2.148, 7.45, 20.144], [8.4, 5.707, 21.936], [5.914, 7.451, 23.685], [5.167, 7.969, 17.091], [7.286, 3.957, 22.217], [2.812, 1.789, 18.891], [4.621, 2.204, 23.321], [7.026, 0.504, 20.148], [5.875, 2.211, 21.738], [3.177, 8.742, 17.656], [0.665, 7.456, 23.698], [5.875, 9.2, 21.732], [2.037, 3.954, 22.216], [2.038, 0.453, 22.218], [1.732, 1.826, 12.069], [9.228, 0.378, 15.361], [2.182, 8.23, 14.77], [6.058, 2.003, 17.591], [1.984, 5.468, 12.562], [9.379, 6.558, 18.481], [6.074, 7.659, 15.116], [6.237, 9.85, 14.048], [4.438, 8.898, 13.192], [8.275, 3.887, 13.774], [1.829, 5.902, 17.909], [9.926, 0.406, 13.709], [6.531, 6.043, 12.983], [8.111, 9.515, 15.326], [6.907, 3.078, 15.813], [8.192, 6.18, 15.111], [7.477, 3.117, 11.709], [0.085, 5.962, 13.651], [9.43, 4.948, 14.612], [3.768, 6.611, 16.286], [5.079, 0.693, 16.727], [0.162, 7.896, 14.011]]}, "structure_after_r2SCAN": {"cell_angstrom": [10.5, 10.5, 29.0], "elements": "Si O O O O O O Si O Si O O Si O Si Si O O O O O O O Si O Si Si Si O Si O O Si O Si O O O Si Si O O O O O O Si Si O O O O O O Si Si O O O O O Si Si O O O O Si O Si O Si Hf O O Hf O O Hf Hf Hf O O Hf O O Hf O O O O O O Hf Hf O O Hf O O O O O O O O Hf O O Hf O O Hf Hf O O Hf O O O O O O Hf O Hf O O O Hf O O O Hf Hf Hf Hf O O O O O Hf Hf O Ge O O Dy O O Dy O O O O O O Dy O Dy O Ge O Ge Ge", "tags": "1110101010101110100110010101011000111110100101100001110011010011010000012111122211122211212122121112111211122212212212112221211112122121212122221111111111111111111111", "positions_angstrom": [[6.911, 6.532, 11.449], [2.106, 9.948, 11.433], [7.092, 4.01, 19.816], [4.388, 4.452, 6.134], [2.702, 0.228, 13.852], [7.135, 4.186, 6.067], [7.202, 7.603, 17.438], [8.097, 5.47, 6.443], [5.376, 3.278, 11.338], [2.338, 1.19, 5.879], [6.02, 1.241, 9.881], [5.652, 2.505, 7.512], [5.464, 8.227, 9.608], [7.552, 5.324, 10.578], [3.459, 9.317, 14.18], [0.326, 8.301, 8.504], [8.025, 7.708, 11.611], [5.387, 7.601, 8.112], [7.51, 8.94, 7.046], [5.598, 7.012, 10.685], [5.774, 5.081, 15.162], [2.685, 3.723, 7.847], [7.8, 0.941, 7.636], [0.647, 2.653, 11.089], [9.202, 10.196, 5.49], [4.755, 1.976, 10.647], [0.176, 9.542, 5.822], [4.081, 5.171, 15.389], [9.549, 5.746, 5.742], [2.699, 0.673, 12.294], [6.884, 9.069, 9.786], [5.148, 8.707, 5.85], [6.307, 1.23, 8.284], [0.181, 9.492, 7.436], [2.622, 8.629, 10.637], [3.334, 4.959, 14.023], [9.438, 8.194, 9.364], [2.463, 7.303, 11.52], [7.452, 4.611, 9.065], [5.132, 10.328, 6.107], [10.381, 4.315, 15.781], [1.743, 5.409, 5.907], [5.978, 4.854, 8.348], [0.678, 4.208, 11.355], [0.517, 6.892, 7.714], [3.528, 2.088, 9.59], [6.726, 6.284, 14.5], [0.481, 6.482, 6.14], [0.49, 7.967, 5.354], [2.345, 2.781, 5.421], [3.814, 0.568, 5.561], [4.093, 8.954, 10.002], [1.612, 8.541, 9.384], [9.671, 2.01, 11.515], [2.765, 4.144, 6.276], [6.256, 7.944, 6.782], [7.813, 3.136, 9.5], [7.58, 0.993, 12.702], [8.501, 5.274, 8.018], [4.218, 1.021, 11.851], [6.557, 0.323, 5.444], [7.849, 10.387, 6.375], [9.106, 0.662, 12.27], [9.099, 10.0, 11.157], [1.267, 0.123, 5.249], [0.95, 2.339, 9.527], [5.297, 0.058, 7.732], [2.272, 2.344, 8.592], [1.971, 1.234, 7.462], [5.749, 4.013, 6.958], [7.004, 6.656, 6.163], [8.37, 8.78, 10.407], [9.895, 2.287, 23.103], [4.312, 3.269, 19.114], [3.765, 4.138, 16.594], [0.668, 5.943, 19.355], [0.575, 8.472, 17.971], [3.498, 4.036, 23.529], [2.055, 7.535, 22.008], [4.646, 5.784, 23.096], [1.843, 7.645, 16.633], [7.452, 7.402, 19.956], [6.021, 9.889, 17.343], [9.894, 5.786, 23.111], [5.895, 5.785, 21.511], [5.937, 0.534, 23.477], [3.667, 5.025, 18.371], [2.127, 4.411, 19.74], [8.746, 7.538, 23.538], [1.013, 2.021, 17.829], [8.749, 0.543, 23.537], [1.812, 0.238, 19.608], [8.747, 4.035, 23.533], [4.644, 9.282, 23.101], [9.139, 8.171, 16.98], [0.645, 9.28, 21.526], [4.459, 9.56, 15.48], [10.546, 0.155, 18.38], [8.852, 1.948, 15.756], [0.688, 4.038, 23.476], [5.434, 5.911, 18.147], [5.855, 1.204, 15.003], [9.184, 1.582, 18.505], [3.173, 9.283, 21.714], [10.097, 4.325, 19.03], [3.507, 1.204, 16.981], [3.365, 9.184, 19.476], [8.425, 2.288, 21.714], [0.689, 0.536, 23.476], [7.311, 7.537, 22.004], [7.931, 4.225, 17.234], [3.497, 7.534, 23.528], [9.896, 9.286, 23.113], [7.446, 5.718, 18.645], [8.424, 9.289, 21.727], [3.169, 5.785, 21.712], [6.099, 2.283, 19.4], [0.652, 2.285, 21.52], [5.079, 8.314, 19.072], [8.794, 9.506, 18.441], [0.643, 5.789, 21.524], [3.176, 2.284, 21.719], [5.938, 4.041, 23.476], [9.789, 3.206, 17.443], [3.498, 0.533, 23.532], [6.916, 9.206, 19.217], [10.51, 10.271, 16.388], [4.328, 0.612, 19.493], [10.547, 7.544, 15.584], [7.312, 0.538, 22.009], [2.221, 7.508, 19.938], [8.423, 5.788, 21.723], [5.937, 7.531, 23.472], [5.208, 7.99, 16.921], [7.308, 4.038, 22.004], [2.881, 1.844, 18.711], [4.644, 2.285, 23.108], [7.099, 0.588, 19.92], [5.898, 2.291, 21.526], [3.212, 8.772, 17.515], [0.688, 7.537, 23.486], [5.898, 9.281, 21.519], [2.06, 4.034, 22.003], [2.061, 0.534, 22.005], [1.744, 1.956, 12.073], [9.353, 0.372, 15.236], [2.251, 8.23, 14.556], [6.1, 2.046, 17.404], [2.102, 5.411, 12.353], [9.392, 6.541, 18.266], [6.148, 7.692, 14.969], [6.331, 9.84, 13.935], [4.521, 8.973, 13.043], [8.373, 3.916, 13.671], [1.874, 5.959, 17.708], [10.009, 0.345, 13.582], [6.576, 5.99, 12.913], [8.222, 9.516, 15.277], [6.99, 3.07, 15.599], [8.28, 6.218, 14.991], [7.504, 3.131, 11.65], [0.236, 5.984, 13.515], [9.519, 5.002, 14.46], [3.8, 6.653, 16.073], [5.129, 0.722, 16.557], [0.39, 7.889, 13.82]]}, "notes_on_the_results": {"known_limit": "Where our DFT code holds a lanthanide's 4f shell in the core, it uses pslibrary's PAW files with an added f projector. That projector was set by agreement with VASP, so a repeat in VASP isn't wholly independent. "}, "run_times": ["melt and quench of 2 cells with the learned potential PET-MAD, 64 runs (166 atoms): 1,964 to 5,375 s each on 4 vCPUs (AMD EPYC, Intel Xeon).", "r²SCAN relaxation in our DFT code, 128 runs (166 atoms): 105 to 1,311 s each on 16 vCPUs (AMD EPYC, Intel Xeon).", "HSE06 single point in our DFT code, 4 runs (166 atoms): 472 to 553 s each on 16 vCPUs (AMD EPYC)."]}